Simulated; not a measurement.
{"formula": "LaNbB4", "space_group": "P6/mmm", "property": "relaxed structure and formation energy", "method": {"name": "r²SCAN", "program": "dft", "known_error": "On alloys and other crystals with few anions or none in our tests, it missed measured formation enthalpies by 0.05 eV per atom and volumes by 1.5% on average. Its competing phases and elements may have used any of our builds. Put on one zero, their energies agreed within 0.13 meV per atom in nine of ten, but about one magnetic run in fifty ended in another state."}, "notes": ["A learned potential took the relaxation's first steps, and DFT finished it. No distortion of lower symmetry was looked for, except any that an order of spins or orbitals brings, so the crystal may be unstable against one.", "The hull is built from a list of measured and predicted phases of these elements, in the same method. Most of those were relaxed by a learned potential and then loosely by DFT, which in a few left the potential's cell as it was.", "In our tests the cohesive energies of 22 transition metals missed by 0.4 eV per atom on average, and a compound carries its elements' errors in proportion.", "The states at the Fermi level are averaged over about 0.1 eV.", "Our list of phases has no other structure of this formula, so none was compared."], "structure": {"cell": {"a": 3.149, "c": 7.843}, "sites": [["La", "1a", 0, 0, 0], ["Nb", "1b", 0, 0, 0.5], ["B", "4h", "1/3", "2/3", 0.2889]], "relaxed_in": "r²SCAN", "before_relaxation": {"source": "a calculated one from the Open Quantum Materials Database", "space_group": "P6/mmm", "cell": {"a": 3.158, "c": 7.799}, "sites": [["La", "1a", 0, 0, 0], ["Nb", "1b", 0, 0, 0.5], ["B", "4h", "1/3", "2/3", 0.2867]]}}, "values": {"formation_energy_eV_per_atom": -0.633, "energy_above_hull_meV_per_atom": 40, "cohesive_energy_eV_per_atom": 6.49, "band_gap_eV": 0.0, "states_at_fermi_level_per_eV_per_atom": 0.16, "unenhanced_sommerfeld_coefficient_mJ_per_K2_per_mol_of_atoms": 0.37, "density_g_per_cm3": 6.78, "volume_Å3_per_atom": 11.23, "magnetic_order": "none", "dimensions_of_bonding": 3, "is_polar": false, "nearest_neighbours_Å": {"B–B": 1.82, "Nb–B": 2.46, "La–B": 2.9}, "neighbours": {"La": "12 B at 2.90 Å and 6 La at 3.15 Å", "Nb": "12 B at 2.46 Å and 6 Nb at 3.15 Å", "B": "3 B at 1.82 Å, 3 Nb at 2.46 Å and 3 La at 2.90 Å"}, "shortest_distances_of_other_pairs_Å": {"La–Nb": 3.92}, "lowest_mixture_of_other_formulas": [{"formula": "LaB4", "space_group": "P4/mbm", "share_of_atoms": 0.625, "formation_energy_eV_per_atom": -0.623, "structure_is_from": "the Materials Project"}, {"formula": "NbB", "space_group": "Cmcm", "share_of_atoms": 0.333, "formation_energy_eV_per_atom": -0.851, "structure_is_from": "the Materials Project"}, {"formula": "La", "share_of_atoms": 0.042}], "energy_above_that_mixture_meV_per_atom": 40}, "notes_on_the_results": {"notes": ["The formation energy is relative to double hcp La, bcc Nb and α-rhombohedral B.", "No lower state came from starting with parallel spins.", "Its electrons could fill whole bands, but these overlap the next by at least 1.09 eV."]}, "run_times": {"relaxation_and_ground_state": ["The learned potential PET-MAD, first guess at the structure, which DFT may not use (6 atoms): 10 s on 4 vCPUs (AMD EPYC).", "r²SCAN single point, 5 runs (6 atoms): from 4 s (605 k-points, light settings) to 7 s (1,792 k-points) on 4 vCPUs (Intel Xeon), summing to 29 s.", "r²SCAN relaxation (6 atoms, 720 k-points, 5 steps): 9 s on 4 vCPUs (Intel Xeon).", "r²SCAN single point with band energies (6 atoms, 735 k-points, bands at 260 k-points): 11 s on 4 vCPUs (AMD EPYC).", "Together these used 3.9 vCPU-minutes."]}}